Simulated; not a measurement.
{"step": "SiHF2* → SiHF* + F*", "face": "Rh(100)", "about": "Part of a network of reactions for the thermal atomic layer deposition of Rh on itself. The slab was cut from the crystal at rev-vdW-DF2's lattice (a = 3.811 Å), and is 7.6 Å thick, with its lowest 60% of atoms held. In rev-vdW-DF2 its surface energy is 14% above that of the lowest face that was tried, (111). In rev-vdW-DF2's tests of this slab with Cl, CO and an adatom, a finer k-mesh than the energies' moved an energy of adsorption by up to 0.01 eV (0.6%), a wider cell (where the site was the same) by 0.007 eV (0.4%), and more held layers by 0.02 eV (1.1%), where the percentages are of those energies' mean size.", "method": "Plane-wave PAW DFT in our DFT code. rev-vdW-DF2 made the structures and vibrations, from starts that learned potentials proposed, and r²SCAN+rVV10, optB88-vdW and RPBE are single points on those structures. optB88-vdW is close kin to rev-vdW-DF2, so their agreement shows little, and RPBE has no dispersion, so it binds large fragments too weakly. A star marks what is adsorbed. Each fragment is alone in its cell on a clean face, where a film that grows is crowded and rough. Energies are electronic, with no zero-point energy unless they say so. The slab is Rh80, with its lowest 48 atoms held, in a cell of 1.16 nm² by 25 Å, with a dipole correction. Its k-mesh is 2×2 shifted for structures and 3×3 for energies, which are extrapolated from a Gaussian smearing of 0.2 eV. Each energy had a search for lower electronic states. rev-vdW-DF2's also tested for a magnet, and the other methods have spin only where it found one. Wavenumbers are with the slab held still, so by the reduced mass the stretch of a bond to one of its atoms is too low, by up to about half where that atom is much the lighter. Reactants and products are each at their lowest found, and apart, from runs that aren't among those timed here. Atoms count as bonded within 1.22 times the sum of their covalent radii plus 0.1 Å, and hollows of different stacking aren't told apart.", "search": "The learned potential PET-MAD began 36 scans and 80 guesses with the bonds half made, and refined the lowest. Another learned potential climbed from 32 copies of the lowest tops. DFT tried 4 of the lowest paths, and a lower one may exist. Moves between sites and conformers are taken to be faster than the step. One calculator jumped between all these structures, which is the likely cause of any warning on its trajectory's energy.", "known_errors": ["Against 15 barriers of small molecules on Ru, Rh, Ir and NiAl, derived from measurements (three are those of functionals that match molecular beams, one of them RPBE), the mean absolute error was 0.41 eV (46% of the mean size) in rev-vdW-DF2, 0.50 (55%) in r²SCAN+rVV10, 0.35 (39%) in optB88-vdW and 0.16 (18%) in RPBE. On average rev-vdW-DF2 put the 7 from the gas 0.56 eV (77%) too low, the 5 splittings on the surface 0.29 eV (31%) too low and the 3 recombinations 0.28 eV (22%) too high. In rev-vdW-DF2, 29 differences between them of over 0.2 eV (0.87 on average) were 58% off, and 86% had the right sign. So rev-vdW-DF2 missed our pass mark (0.2 eV and 25%, with differences under 50% off and 85% right in sign). RPBE met it. Trends between faces are barely tested. No measured case had a halogen, a precursor or a large ligand, or was on Mo or a silicide.", "A random 162 steps were searched again on PET-MAD alone, about three times as hard and from another seed. In rev-vdW-DF2 its top was over 0.1 eV lower (about 14% of a typical barrier) in 24, and that much higher in 11. Only 10 of the lower ones were converged saddles that lead to the products, and those were at most 0.5 eV lower.", "As a test of the program alone, VASP made r²SCAN+rVV10 single points on the same structures for 1099 steps of smaller fragments without spin. Its barriers differed from our DFT code's by a mean 0.004 eV (0.6% of their mean size), and by at most 0.03."], "outcome": "On the lowest proposed path DFT couldn't converge this step's saddle, so the barrier is only an estimate, which may be too high or too low. The top is no stationary point: DFT relaxed it with its reacting coordinates held where PET-MAD's path was highest, and with springs on any other bond within the adsorbate that was about to part. ", "in_rev-vdW-DF2": {"apart": {"SiHF2*": "Si to 1 Rh", "F*": "F to 2 Rh"}, "at_the_top": {"bonds_to_the_slab_Å": {"F1–Rh(s)": [2.19], "Si2–Rh(s)": [2.33, 2.38, 2.53, 2.6], "H3–Rh(s)": [1.78, 1.85]}, "own_bonds_Å": {"F1–Si2": 2.09, "Si2–H3": 1.78, "Si2–F4": 1.6}, "bader_charge_e": 0.08, "bader_charges_e": {"F1": -0.7, "Si2": 1.89, "H3": -0.27, "F4": -0.84}, "work_function_eV": {"clean": 5.37, "with_it": 5.88}, "d_band_centre_of_the_bonded_atoms_when_clean_eV": -1.69, "largest_move_of_a_slab_atom_Å": 0.14, "wavenumbers_cm-1": "189i 96 118 137 172 234 278 364 544 851 872 1225", "structure_Å": "F1 0.00 0.00 2.30; Si2 -1.47 -1.30 1.58; H3 -1.23 -3.02 1.22; F4 -1.97 -1.58 3.07; Rh(s) 0.18 0.10 0.13; Rh(s) -2.61 -2.69 0.03; Rh(s) -2.58 0.06 0.03; Rh(s) 0.12 -2.63 0.13"}}, "notes": ["SiHF* has no energy, as it relaxed to SiF* + H*.", "Another path has a saddle in rev-vdW-DF2, at +1.02 eV from this top.", "Past the top further bonds part, to give SiF* + F* + H*, so the path doesn't end at the equation's products, and any backward rate follows only from detailed balance."], "run_times": ["a search for a fragment's poses with the learned potential PET-MAD (84 atoms): 679 s on 16 vCPUs (AMD EPYC).", "a search for a step's saddles with the learned potential PET-MAD (84 atoms): 3,426 s on 16 vCPUs (AMD EPYC).", "rev-vdW-DF2 search for a saddle and its ends in our DFT code, with the learned potential PET-MAD choosing the steps, 2 runs (84 atoms): 817 to 5,620 s each on 16 vCPUs (AMD EPYC).", "rev-vdW-DF2 relaxation of a slab in our DFT code (80 atoms): 67 s on 16 vCPUs (Intel Xeon).", "rev-vdW-DF2 single point on a slab in our DFT code, with a search for lower electronic states, 3 runs (80 to 84 atoms): 36 to 509 s each on 16 vCPUs (AMD EPYC).", "r²SCAN+rVV10 single point on a slab in our DFT code, with a search for lower electronic states, 2 runs (80 to 84 atoms): 157 to 275 s each on 16 vCPUs (AMD EPYC).", "optB88-vdW single point on a slab in our DFT code, with a search for lower electronic states, 2 runs (80 to 84 atoms): 83 to 129 s each on 16 vCPUs (Intel Xeon).", "RPBE single point on a slab in our DFT code, with a search for lower electronic states, 2 runs (80 to 84 atoms): 67 to 153 s each on 16 vCPUs (AMD EPYC, Intel Xeon).", "searches for saddles and their ends with a learned potential, and not DFT (84 atoms): 11 s on one shared H100.", "rev-vdW-DF2 force constants of an adsorbate by finite differences in our DFT code (84 atoms): 475 s on 16 vCPUs (AMD EPYC)."]}